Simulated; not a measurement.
{"formula": "Cs6Au3Br2Cl", "space_group": "C2/m", "property": "Mössbauer parameters", "of": {"nucleus": "197Au"}, "method": {"name": "r²SCAN+rVV10", "program": "dft", "known_error": "Those of linear gold(I) were 11 to 38% too small, and those of square-planar gold(III) up to 1.9 mm/s off, most of all where the measured one is near zero."}, "notes": ["Spin–orbit coupling is left out, which can move the gradients at and beside Au. In our tests it moved some heavy elements' by next to nothing, and Bi's in Bi₂Se₃ by over half.", "Where the asymmetry is near 1, the signs and Vzz's axis say little.", "The line was fitted to shifts from −1.47 to +2.45 mm/s, so one outside that range may be further off.", "The remaining notes are on the crystal's structure and ground state.", "In our tests on compounds of Rh, Ir, Pd, Pt or Au with oxygen or a halogen, the gap in r²SCAN+rVV10 was typically 30 to 50% narrower than HSE06's, which may itself be too wide."], "values": {"sites": {"Au1": {"isomer_shift_mm_per_s": null, "quadrupole_splitting_mm_per_s": 0.1, "Vzz_1e21_V_per_m2": 0.81, "asymmetry": 0.85, "Vzz_axis": "at 43° to its shortest bond (to Cs)"}, "Au2": {"isomer_shift_mm_per_s": null, "quadrupole_splitting_mm_per_s": 0.08, "Vzz_1e21_V_per_m2": 0.65, "asymmetry": 0.76, "Vzz_axis": "at 45° to its shortest bond (to Cs)"}}}, "structure": {"cell": {"a": 8.698, "b": 15.059, "c": 8.809, "beta": 109.22}, "sites": [["Cs", "4i", 0.2585, 0, 0.7483], ["Cs", "8j", 0.244, 0.3376, 0.7457], ["Au", "2a", 0, 0, 0], ["Au", "4g", 0, 0.3293, 0], ["Br", "4h", 0, 0.1658, 0.5], ["Cl", "2d", 0, 0.5, 0.5]], "relaxed_in": "r²SCAN+rVV10", "starting_structure": "a calculated one from the Alexandria database"}, "ground_state": {"method": "r²SCAN+rVV10", "program": "dft", "energy_above_hull_meV_per_atom": 78, "magnetic_order": "none"}, "notes_on_the_results": {"notes": ["The parameters are for atoms at rest. Velocities are for the γ ray of 77.3 keV. The splitting has the sign of eQVzz, for the ground level's tabulated quadrupole moment Q of +547 mb (Stone, IAEA, INDC(NDS)-0833, 2021). A site's number counts its element's sites in the structure's order.", "At Au1 the isomer shift comes out as +8.78 mm/s.", "At Au2 the isomer shift comes out as +8.78 mm/s.", "By Löwdin's projections in the DFT code, Au1's d orbitals hold 9.83 electrons, and dxy + dx²−y² − (dxz + dyz)/2 − dz² is 0.00, with z along the axis of Vzz; Au2's d orbitals hold 9.83 electrons, and dxy + dx²−y² − (dxz + dyz)/2 − dz² is 0.00, with z along the axis of Vzz. These counts move charge from anions to cations, so they compare only between sites with like neighbours, and to about 0.03 electron. A positive imbalance makes Vzz more positive, but uneven p orbitals, which aren't counted, often outweigh it.", "The isomer shift is against a source in Pt, from the density at the nucleus by a straight line that is fitted to the measured shifts of 12 sites. It misses those by nearly a fifth of their range, so the shift isn't given as a value."]}, "run_times": {"this_property": ["r²SCAN+rVV10 single point with electric field gradients (12 atoms, 84 k-points): 62 s on 4 vCPUs (Intel Xeon).", "r²SCAN+rVV10 single point (12 atoms, 84 k-points): 29 s on 16 vCPUs (Intel Xeon).", "Together these used 12 vCPU-minutes."]}}